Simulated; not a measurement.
{"conductor": "Ru (hcp)", "space_group": "P6_3/mmc (194)", "shape": "a free-standing (0001) film", "atoms_in_the_bare_cut's_repeat": "Ru3", "cover_on_the_upper_face": "Cl", "nominal_thickness_nm_at_r²SCAN's_lattice": 0.64, "series": ["The (0001) films of Ru (hcp), with Cl on the upper face", "Covers on the 0.64 nm (0001) film of Ru (hcp)"], "about": "The ballistic conductance counts the channels that are open along the current, with the atoms at rest. It's the most that this perfect periodic structure could pass, with ideal contacts, and isn't a resistivity: a real line conducts far less once it's longer than a mean free path, and roughness can scatter its surface's states most.", "method": "Plane-wave PAW DFT in VASP, in r²SCAN, PBEsol and RPBE, at 450 eV, with the datasets Cl and Ru_pv, about 13 Å of vacuum and no dipole correction. The structure is r²SCAN's, and in PBEsol and RPBE it's scaled evenly to that method's own bulk volume, without being relaxed again. The self-consistent run, which gives the work function, has a Gaussian smearing of 0.06 eV, and k-points that span 60 Å or more. In its fixed potential we took the bands and their slopes at 1362 k-points in r²SCAN, on a mesh that is 3 times as fine near the Fermi level. Our own script then continued each level linearly across its cell of that mesh, found the chemical potential at 300 K, and averaged the number of open channels over the electrons' energies. The bulk's values are calculated likewise, along the same direction. The nominal thickness is that of a layer that holds the conductor's atoms at the bulk's mean volume for an atom. The adsorption energy is over the bare film and half of a molecule of Cl2, at 0 K and with no zero-point energy, so a negative one binds. 1 fΩ m² is 10⁻¹⁵ Ω m², and one quantum is 77.5 µS.", "structure_found_by": "It's a flat cut through the crystal. It keeps r²SCAN's bulk lattice along its plane, in the shortest repeat. PBEsol relaxed all its atoms, both as cut and from a shaken start with no symmetry. The shaken one ended no lower, to within 4 meV, so r²SCAN then relaxed the other. Longer repeats and other packings weren't searched, so it needn't be the lowest form, and a real film might reconstruct or break up. One Cl atom in each 2 of those repeats was then set on the upper face at 6 places in turn, and the whole film was shaken and relaxed in PBEsol. Those ended up to 0.09 eV apart, and r²SCAN relaxed the lowest, in any symmetry that it nearly had and that cost it no energy. It did the same for the next that was over 0.02 eV higher, and this is the lower of the two. Other coverages, other orders and starts beneath the face weren't tried. The cover has one atom in every 2 repeats of the bare film, or 7.9 per nm². It's perfectly ordered, so it changes the bands but scatters nothing. Its atoms lie 2.7 Å apart, in rows that are 4.7 Å apart and run at 60° to [11-20] and 30° to [1-100]. r²SCAN's relaxation has 0.1 eV of smearing, and k-points that span 40 Å or more. With those it also tried a start with parallel moments and one with mixed signs. No moment of 0.1 μB stayed that lowers the cell by 3 meV, so the final runs start with no spin.", "tests": "Our sums gave free electrons' exact conductance within 1% in one, two and three dimensions, but they can miscount at a node or a small gap, usually upwards, unless the mesh there is very fine. Several metals' bulk conductances are within about 1% of those that a second code, our DFT code, gave by another method, and CoSi's and CuAl2's within 3%. A finer mesh moved most tested bulks' by at most about 1%. In seven films, of Cu, Ru, Mo, NiAl, MoP, CoSi and NbAs, a cutoff of 600 eV, 5 Å more vacuum, denser k-points or a finer mesh for the bands moved r²SCAN's conductance by at most 1.1%, its excess energy by 0.4% and its work function by 0.03 eV (0.7%). ", "lab_check": "The conductance hasn't been checked against measurements. The work functions missed our check, on 24 clean faces of ten elements, in films of 1.5 nm or more, against Derry, Kern and Worth's recommended values (as arXiv:1902.07811 quotes them). On average r²SCAN's were 0.28 eV (5.9%) off, PBEsol's 0.20 eV (4.2%) and RPBE's 0.41 eV (8.7%), mostly too low, where our mark was 5%. Their changes between faces were 38 to 43% off, against a mark of 35%, though about 89% had the right sign.", "results": {"r²SCAN": {"ballistic_conductance_along": {"[11-20]": {"in_quanta_of_2e2_over_h_per_nm_of_width": 11.7, "per_area_of_the_cross_section_per_fOhm_m2": 1.42, "the_bulk's_per_fOhm_m2": 1.46, "over_the_bulk's": 0.974, "over_the_bare_film's": 0.864, "quanta_with_the_chemical_potential_shifted_by_eV": {"-0.2": 10.9, "-0.1": 11.5, "+0.1": 12.1, "+0.2": 12.2}, "conductivity_over_the_bulk's_if_all_states_had_one_lifetime": 0.808}, "[1-100]": {"in_quanta_of_2e2_over_h_per_nm_of_width": 12.0, "per_area_of_the_cross_section_per_fOhm_m2": 1.45, "the_bulk's_per_fOhm_m2": 1.41, "over_the_bulk's": 1.03, "over_the_bare_film's": 0.904, "quanta_with_the_chemical_potential_shifted_by_eV": {"-0.2": 12.3, "-0.1": 12.2, "+0.1": 12.0, "+0.2": 12.0}, "conductivity_over_the_bulk's_if_all_states_had_one_lifetime": 0.88}}, "density_of_states_at_the_chemical_potential_per_eV_and_atom_of_the_conductor": 0.77, "the_bulk's_density_of_states": 0.771, "mean_of_the_two_faces'_work_functions_eV": 5.2, "adsorption_energy_eV_per_atom": -1.7}, "PBEsol": {"lengths_scaled_by": 0.9942, "ballistic_conductance_along": {"[11-20]": {"in_quanta_of_2e2_over_h_per_nm_of_width": 11.9, "per_area_of_the_cross_section_per_fOhm_m2": 1.46, "the_bulk's_per_fOhm_m2": 1.47, "over_the_bulk's": 0.989, "over_the_bare_film's": 0.873, "quanta_with_the_chemical_potential_shifted_by_eV": {"-0.2": 11.0, "-0.1": 11.8, "+0.1": 12.1, "+0.2": 12.3}, "conductivity_over_the_bulk's_if_all_states_had_one_lifetime": 0.806}, "[1-100]": {"in_quanta_of_2e2_over_h_per_nm_of_width": 12.2, "per_area_of_the_cross_section_per_fOhm_m2": 1.49, "the_bulk's_per_fOhm_m2": 1.42, "over_the_bulk's": 1.05, "over_the_bare_film's": 0.915, "quanta_with_the_chemical_potential_shifted_by_eV": {"-0.2": 12.5, "-0.1": 12.6, "+0.1": 12.0, "+0.2": 12.1}, "conductivity_over_the_bulk's_if_all_states_had_one_lifetime": 0.885}}, "density_of_states_at_the_chemical_potential_per_eV_and_atom_of_the_conductor": 0.822, "the_bulk's_density_of_states": 0.777, "mean_of_the_two_faces'_work_functions_eV": 5.17, "adsorption_energy_eV_per_atom": -1.77}, "RPBE": {"lengths_scaled_by": 1.0099, "ballistic_conductance_along": {"[11-20]": {"in_quanta_of_2e2_over_h_per_nm_of_width": 11.7, "per_area_of_the_cross_section_per_fOhm_m2": 1.4, "the_bulk's_per_fOhm_m2": 1.43, "over_the_bulk's": 0.979, "over_the_bare_film's": 0.869, "quanta_with_the_chemical_potential_shifted_by_eV": {"-0.2": 11.0, "-0.1": 11.5, "+0.1": 12.0, "+0.2": 12.3}, "conductivity_over_the_bulk's_if_all_states_had_one_lifetime": 0.806}, "[1-100]": {"in_quanta_of_2e2_over_h_per_nm_of_width": 11.9, "per_area_of_the_cross_section_per_fOhm_m2": 1.43, "the_bulk's_per_fOhm_m2": 1.38, "over_the_bulk's": 1.03, "over_the_bare_film's": 0.909, "quanta_with_the_chemical_potential_shifted_by_eV": {"-0.2": 12.4, "-0.1": 12.2, "+0.1": 11.9, "+0.2": 12.0}, "conductivity_over_the_bulk's_if_all_states_had_one_lifetime": 0.878}}, "density_of_states_at_the_chemical_potential_per_eV_and_atom_of_the_conductor": 0.855, "the_bulk's_density_of_states": 0.845, "mean_of_the_two_faces'_work_functions_eV": 5.01, "adsorption_energy_eV_per_atom": -1.23}}, "agreement_on_the_conductance_per_area": {"[11-20]": {"range_across_methods_as_percent_of_their_mean": 4, "it_is": "within 3% of the bulk's in at least one method"}, "[1-100]": {"range_across_methods_as_percent_of_their_mean": 4, "it_is": "within 3% of the bulk's in at least one method"}}, "inside_the_film": {"about": "In r²SCAN. The shares of the conductance along [11-20] weigh each state by its projections on the atoms' spheres, which favour d orbitals.", "layers": 3, "spacings_of_the_top_layers_in_the_bulk_and_here_A": [[2.132, 2.052], [2.132, 2.069]], "the_cover": {"atoms_per_nm2": 7.9, "height_over_the_conductor's_highest_atom_A": 1.97, "bonds_within_1.25_times_its_shortest_A": {"Ru": [2.4, 2.57, 2.57]}, "percent_of_the_conductance": 3.4}, "percent_of_the_conductance_by_layer_from_the_top": [["Ru2", 36.5], ["Ru2", 20.6], ["Ru2", 39.5]]}, "structure_in_r²SCAN": {"repeat_A": [[4.063, 2.3458, 0.0], [-1.3543, 2.3458, 0.0]], "currents'_directions": {"[11-20]": [1.0, 0.0, 0.0], "[1-100]": [0.0, -1.0, 0.0]}, "atoms_A": [["Ru", 1.528, 0.886, 7.619], ["Ru", 2.889, 1.672, 9.69], ["Ru", 1.511, 0.877, 11.725], ["Ru", 2.898, 3.241, 7.605], ["Ru", 4.241, 4.017, 9.672], ["Ru", 2.887, 3.235, 11.74], ["Cl", 0.332, 0.196, 13.707]]}, "notes_on_the_results": {"doubts": ["Cl atoms this close in their rows probably repel one another, so they bind more weakly than in a sparser cover, and their overlap may be much of the change in conductance."]}, "run_times": ["r²SCAN relaxation of a bulk crystal, in VASP, 2 runs (2 atoms): 24 to 67 s each on 16 vCPUs (AMD EPYC).", "r²SCAN bands of a bulk crystal, in VASP (2 atoms): 178 s on 16 vCPUs (AMD EPYC).", "PBEsol relaxation of a bulk crystal, in VASP, 2 runs (2 atoms): 9 to 29 s each on 16 vCPUs (AMD EPYC).", "PBEsol bands of a bulk crystal, in VASP (2 atoms): 74 s on 16 vCPUs (AMD EPYC).", "RPBE relaxation of a bulk crystal, in VASP, 2 runs (2 atoms): 18 to 44 s each on 16 vCPUs (AMD EPYC, Intel Xeon).", "RPBE bands of a bulk crystal, in VASP (2 atoms): 67 s on 16 vCPUs (AMD EPYC).", "PBEsol relaxation of a film, in VASP, 10 runs (3 to 7 atoms): 26 to 676 s each on 16 vCPUs (AMD EPYC, Intel Xeon).", "r²SCAN relaxation of a film, in VASP, 3 runs (3 to 7 atoms): 100 to 682 s each on 16 vCPUs (AMD EPYC).", "r²SCAN single point of a film, in VASP, 7 runs (3 to 7 atoms): 81 to 438 s each on 16 vCPUs (AMD EPYC).", "r²SCAN bands of a film, in VASP, 2 runs (3 to 7 atoms): 605 to 3,516 s each on 16 vCPUs (AMD EPYC, Intel Xeon).", "r²SCAN single point of a bulk crystal, in VASP (2 atoms): 41 s on 16 vCPUs (AMD EPYC).", "PBEsol bands of a film, in VASP, 2 runs (3 to 7 atoms): 236 to 2,184 s each on 16 vCPUs (AMD EPYC).", "PBEsol single point of a bulk crystal, in VASP (2 atoms): 17 s on 16 vCPUs (AMD EPYC).", "RPBE bands of a film, in VASP, 2 runs (3 to 7 atoms): 263 to 2,358 s each on 16 vCPUs (AMD EPYC, Intel Xeon).", "RPBE single point of a bulk crystal, in VASP (2 atoms): 25 s on 16 vCPUs (Intel Xeon).", "PBEsol relaxation of a film, in VASP, which ended unfinished (7 atoms): 977 s on 16 vCPUs (Intel Xeon).", "r²SCAN relaxation of a molecule, in VASP, 2 runs (2 atoms): 20 to 36 s each on 16 vCPUs (Intel Xeon).", "r²SCAN single point of a molecule, in VASP (2 atoms): 18 s on 16 vCPUs (AMD EPYC).", "PBEsol single point of a film, in VASP (3 atoms): 111 s on 16 vCPUs (AMD EPYC).", "PBEsol relaxation of a molecule, in VASP, 2 runs (2 atoms): 10 to 11 s each on 16 vCPUs (Intel Xeon).", "PBEsol single point of a molecule, in VASP (2 atoms): 6 s on 16 vCPUs (Intel Xeon).", "RPBE single point of a film, in VASP (3 atoms): 42 s on 16 vCPUs (AMD EPYC).", "RPBE relaxation of a molecule, in VASP, 2 runs (2 atoms): 8 to 14 s each on 16 vCPUs (AMD EPYC).", "RPBE single point of a molecule, in VASP (2 atoms): 9 s on 16 vCPUs (AMD EPYC)."]}